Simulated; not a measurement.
{"formula": "Fe2SnI8", "space_group": "C2/m", "property": "magnetic ground state among collinear orders", "method": {"name": "r²SCAN+U+rVV10 (U = 2.5 eV on Fe)", "program": "dft", "known_error": "On oxides and halides with a U in our tests, it told rightly whether a magnet has a net moment or is an antiferromagnet in 158 of 184, missed measured ordered moments by 0.3 μB on average, and gave an order to 10 of 11 that really have none. Its competing phases and elements may have used any of our builds. Put on one zero, their energies agreed within 0.13 meV per atom in nine of ten, but about one magnetic run in fifty ended in another state."}, "notes": ["The moments are spins alone, and a site's is that within a sphere whose radius is about 0.4 of its atom's shortest bond.", "A label such as I1 counts that element's sites, in the structure's order.", "The values with spin–orbit coupling rest on a further run, with no atom moved and the spins started along c. All the others leave it out.", "In our tests on five chlorides and bromides, the gap in r²SCAN with a U was up to 1.5 eV too narrow."], "caution": "Some of these results are doubtful; see the notes after them.", "values": {"magnetic_order": "antiferromagnetic", "kind_of_order_is_decided_in_this_method": true, "net_moment_μB_per_formula_unit": 0.0, "site_moments_μB": {"Fe": [3.79, -3.79], "I1": [0.1, -0.1], "I2": [0.14, -0.14], "I3": [0.11, -0.11]}, "with_spin_orbit": {"sizes_of_spin_moments_μB": {"Fe": 3.77}}, "without_it_on_the_same_k_points": {"sizes_of_spin_moments_μB": {"Fe": 3.79}}, "list_of_orders": [{"order": "the ground state's order (spins opposed in all of the Fe–Fe pairs at 5.16 Å, all at 5.49 Å, none at 7.06 Å and all at 7.08 Å)", "energy_meV_per_magnetic_atom": -24}, {"order": "spins opposed in none of the Fe–Fe pairs at 5.16 Å, all at 5.49 Å, all at 7.06 Å and all at 7.08 Å", "energy_meV_per_magnetic_atom": -24}, {"order": "spins opposed in all of the Fe–Fe pairs at 5.16 Å, none at 5.49 Å, none at 7.06 Å and all at 7.08 Å", "energy_meV_per_magnetic_atom": -22}, {"order": "spins opposed in half of the Fe–Fe pairs at 5.16 Å, all at 5.49 Å, none at 7.06 Å and half at 7.08 Å", "energy_meV_per_magnetic_atom": -21}, {"order": "parallel spins", "energy_meV_per_magnetic_atom": 0}]}, "structure": {"cell": {"a": 14.996, "b": 8.537, "c": 7.058, "beta": 94.57}, "sites": [["Fe", "4i", 0.1782, 0, 0.6246], ["Sn", "2a", 0, 0, 0], ["I", "4i", 0.1799, 0, 0.2609], ["I", "4i", 0.3387, 0, 0.7569], ["I", "8j", 0.0912, 0.2398, 0.7398]], "relaxed_in": "r²SCAN+U+rVV10 (U = 2.5 eV on Fe)", "starting_structure": "a calculated one, made by putting other elements into a structure from the Materials Project or the Crystallography Open Database and relaxing it with the learned potential PET-OMat"}, "ground_state": {"method": "r²SCAN+U+rVV10", "program": "dft", "energy_above_hull_meV_per_atom": 116}, "notes_on_the_results": {"notes": ["By their coarse meshes of k-points, the list's energies can be several meV off.", "Spins are opposed in all of the Fe–Fe pairs at 5.15 Å and in all at 5.49 Å. The spins form alternating (110) layers, 2.6 to 4.8 Å apart.", "This is the lowest state found from 18 collinear starts. The list's distances and energies, per Fe, are from rougher runs with fewer k-points, on the structure relaxed from parallel spins. With the two compared states relaxed and with the full k-points, this state lies 26 meV per Fe below parallel spins. The list leaves out further states, from −20 up."]}}